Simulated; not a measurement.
{"formula": "Ca3Zn3Te2O12", "space_group": "Ia-3d", "property": "point defect", "of": {"defect": "Zn on Te's site"}, "method": {"name": "HSE06 supercell at one k-point, with the atoms held where r²SCAN left them after a search in PBEsol, and corrected for its size", "program": "VASP 6.6.1, with our DFT code for the band gap and the permittivities, and pydefect 0.10.1 for the correction", "known_error": "This sort of defect wasn't checked systematically, but donors' levels deeper than 0.1 eV were 0.3 eV from measured ones on average, and anion vacancies' 0.5 eV; it binds localised holes less deeply than our study in r²SCAN, by up to 2 eV in the widest gaps."}, "notes": ["Each charge's spin was chosen at a k-point that splits degenerate levels, and in PBEsol unless another came close there, so a higher one may be the true one. Only the nearest neighbours are listed, so longer bonds may be left out.", "The remaining notes are on the crystal's structure and ground state.", "The gap in r²SCAN is typically 20 to 30% too narrow, by our tests."], "caution": "Some of these results are doubtful; see the notes after them.", "structure": {"cell": {"a": 12.575}, "sites": [["Ca", "24c", 0.125, 0, 0.25], ["Zn", "24d", 0.375, 0, 0.25], ["Te", "16a", 0, 0, 0], ["O", "96h", 0.0268, 0.0499, 0.6429]], "relaxed_in": "r²SCAN", "starting_structure": "a measured one from the Crystallography Open Database"}, "values": {"host_band_gap_eV": 4.23, "stable_charges": null, "transition_levels": [{"charges": "+1/-1", "above_valence_band_eV": null, "below_conduction_band_eV": null}, {"charges": "-1/-2", "above_valence_band_eV": 1.89, "below_conduction_band_eV": 2.34}, {"charges": "-2/-3", "above_valence_band_eV": 3.04, "below_conduction_band_eV": 1.2}, {"charges": "-3/-4", "above_valence_band_eV": 3.59, "below_conduction_band_eV": 0.65}]}, "ground_state": {"method": "r²SCAN", "program": "our DFT code", "energy_above_hull_meV_per_atom": 0, "magnetic_order": "none"}, "notes_on_the_results": {"notes": ["Charges from +4 to −4 were calculated, in a supercell of 80 atoms whose images lie 10.9 Å apart. There, at one mean-value k-point, away from Γ, VASP relaxed 34 defect structures with PBEsol, and then, with r²SCAN, the best at each charge that the defect held. A relaxation stops, often at its first step in the second functional, once it is predicted to gain under 4 meV more in the first or 8 meV in the second, and that gain is counted. One that runs out of steps may have up to 50 meV left. The size correction (after Kumagai and Oba) uses a static permittivity of 10.1.", "VASP then ran HSE06 on nine of the defect's structures and on the perfect cell, with the atoms held. Those are the states that were stable in r²SCAN or might become so, and the hybrid hasn't tested any other charge. The valence-band top is the perfect cell's highest level, moved by r²SCAN's step from its k-point to the true top, and the gap of 4.2 eV is HSE06's by our DFT code. These values leave out spin–orbit coupling, which hardly changes the ground state's gap.", "The study in r²SCAN has these doubts. The energy at a charge of +3 turns on whether one of its orbitals shifts with a band edge from r²SCAN to HSE06, so neither that nor its levels are settled. At a charge of +1, but for the move of the valence-band top to HSE06's, holes are bound hardly more deeply than in the perfect crystal, if at all, and may lie on the host. So that charge isn't counted. The closed shell at a charge of +2 came out unstable beside a stable open one, from whose structure it wasn't started. So a lower form or spin of it may have been missed, and its energy and levels aren't settled. By this method a hole also traps itself in the perfect crystal, by 0.45 eV, so no more than the rest of its depth binds it to the defect. Whether a charge more positive than 0 is stable isn't known, since that turns on an energy that this method can't give. The hybrid ran only on its structures, so a level beside a charge of +2 and +1 isn't settled here either.", "As the Fermi level rises through the gap, the defect's charge seems to go from +1 to −1, then −2, then −3, then −4. (+1/−1) isn't settled, and came out 1.64 eV above the valence-band top and 2.59 eV below the conduction-band bottom. It takes more than one electron at once (negative U), and there the charge 0 lies 0.30 eV higher. (−1/−2) lies 1.89 eV above the valence-band top and 2.34 eV below the conduction-band bottom. (−2/−3) lies 3.04 eV above the valence-band top and 1.20 eV below the conduction-band bottom. (−3/−4) lies 3.59 eV above the valence-band top and 0.65 eV below the conduction-band bottom.", "Counting from the valence-band top, the study from r²SCAN's energies, in the same gap, has (+3/+1) at 0.40 eV; (+1/0) at 1.43 eV; (0/−1) at 1.51 eV; (−1/−2) at 2.05 eV; (−2/−3) unsettled at 3.26 eV; (−3/−4) at 4.07 eV. That study's energy at a charge of −3 isn't plain r²SCAN's, whose self-interaction tends to spread a carrier. The trapped hole's energy is taken from its orbital, as calculated in the same structure without that carrier. Not all of that study's levels are settled.", "At a charge of −4, it has 6 O at 2.11 Å, where Te had 6 O at 1.93 Å. At a charge of −3, with one unpaired electron and 91% of the atoms' spin on four O and one Zn, it has 6 O at 1.99 to 2.12 Å, where Te had 6 O at 1.93 Å. At a charge of −2, with two unpaired electrons and 90% of the atoms' spin on six O and one Zn, it has 6 O at 2.02 Å, where Te had 6 O at 1.93 Å. At a charge of −1, with three unpaired electrons and 79% of the atoms' spin on six O, it has 6 O at 2.00 to 2.03 Å, where Te had 6 O at 1.93 Å. At a charge of +1, with three unpaired electrons and 77% of the atoms' spin on five O, it has 5 O at 1.88 to 1.99 Å, where Te had 6 O at 1.93 Å (of which 1 O is now 2.69 Å away), and lies 0.4 Å off the site, and one O atom has moved 1.8 Å off its site, and two O have formed a bond of 1.37 Å.", "At a charge of +3, HSE06 leaves a force of 1.9 eV/Å, net of any in the perfect cell, on an atom of a localised state that misses being stable by 0.24 eV, so that state might gain up to some tenths of an eV by relaxing. With self-interaction taken out, the study in r²SCAN traps a hole 4.07 eV from the valence-band top, at a charge of −3. Methods can differ by half an eV or more on such a carrier, even on one structure.", "In r²SCAN another spin lay about as low at a charge of −1. The hybrid wasn't run with that spin, so such a charge may be more stable than it seems here.", "HSE06 often makes so wide a gap too narrow, by a few tenths of an eV or, in the widest, by over 2 eV, so levels may lie further from one edge or both than is given, and one just inside the true gap may be missed."]}, "run_times": {"this_property": ["Our DFT code, r²SCAN single point (80 atoms, 3×3×3 k-mesh): 11 s on 16 vCPUs (AMD EPYC).", "Our DFT code, HSE06 single point (80 atoms, 2×2×2 k-mesh): 2.8 min on 32 vCPUs (AMD EPYC).", "Our DFT code, r²SCAN single point with band energies (80 atoms, 3×3×3 k-mesh, bands at 4 k-points): 17 s on 16 vCPUs (AMD EPYC).", "Our DFT code, r²SCAN DFPT Γ-point phonons, permittivity and Born charges with their ground state (80 atoms, 3×3×3 k-mesh, further k-points of its own for the field's response): 24 min on 16 vCPUs (Intel Xeon).", "pydefect, finite-size charge corrections, 53 runs: 1 to 3 s each on 4 vCPUs, summing to 1.9 min.", "Its runs, timed or not, include those on the perfect crystal, and the semilocal search for the defect's structures."]}}